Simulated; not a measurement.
{"formula": "HoVO4", "space_group": "I4_1/amd", "property": "relaxed structure and ground state", "method": {"name": "HSEsol", "program": "our DFT code", "in_general": "The crystal is relaxed with density functional theory in our DFT code, a plane-wave PAW code, using HSEsol, a hybrid of PBEsol with a quarter of exact exchange at short range, with spin. DFT starts from a learned potential's guess (PET-MAD or PET-OMat) where that lies near the starting structure, and from the starting structure too where the guess goes far. A few collinear magnetic orders are tried wherever a moment survives, and the relaxation keeps the starting symmetry unless such an order lowers it. All this is at 0 K, for perfectly ordered crystals, without zero-point energy, spin–orbit coupling, a Hubbard U or long-range dispersion forces. Here r²SCAN relaxes each crystal first and searches its magnetic orders. HSEsol then relaxes it again on a coarser k-mesh, and its energy is corrected to the usual mesh by the change that r²SCAN shows between the two. In HSE06, where we tested it, that leaves an error of about 2 meV per atom in an insulator, and up to 20 in a metal. Where both functionals give a crystal no moments and a gap of over 0.15 eV, and r²SCAN shows that the coarser mesh displaces its structure, that is corrected in the same way.", "caveats": ["Holding 4f in the core can leave false steps in formation energy against La and Lu, which keep it in the valence. We haven't measured them in HSEsol. A frozen 4f shell overstates the lanthanides' contraction. In our r²SCAN tests against measured cells, insulators' volumes were typically 2% too large with Pr or Nd and 1 to 2% too small with Dy to Tm, against 0.5% too large with Y, La or Lu.", "HSEsol keeps HSE06's screening length, which HSE06's authors chose partly by its agreement with 13 solids' measured band gaps, and this crystal may have been among them.", "Our PAW files hold the 4f electrons of Ho in the core, as those of a trivalent ion, so its 4f moments and levels are left out unless a method treats that shell by name."]}, "notes": ["Ho is calculated as trivalent, with its 4f electrons held in the core, so their moment and levels are left out. Its PAW file is pslibrary's, regenerated by Quantum ESPRESSO 7.5's atomic code with an added f projector that was set by agreement with VASP.", "Holding 4f in the core can leave false steps in formation energy against La and Lu, which keep it in the valence. We haven't measured them in HSEsol. A frozen 4f shell overstates the lanthanides' contraction. In our r²SCAN tests against measured cells, insulators' volumes were typically 2% too large with Pr or Nd and 1 to 2% too small with Dy to Tm, against 0.5% too large with Y, La or Lu."], "structure": {"origin_choice": 2, "cell": {"a": 7.032, "c": 6.187}, "sites": [["Ho", "4a", 0, 0.75, 0.125], ["V", "4b", 0, 0.25, 0.375], ["O", "16h", 0, 0.0659, 0.2004]], "relaxed_in": "HSEsol", "starting_structure": "a measured one from the Crystallography Open Database", "before_relaxation": {"space_group": "I4_1/amd", "origin_choice": 2, "cell": {"a": 7.121, "c": 6.293}, "sites": [["Ho", "4a", 0, 0.75, 0.125], ["V", "4b", 0, 0.25, 0.375], ["O", "16h", 0, 0.064, 0.203]]}}, "values": {"volume_Å3_per_atom": 12.75, "density_g_per_cm3": 6.08, "formation_energy_eV_per_atom": -3.227, "band_gap_eV": 4.57, "least_direct_gap_eV": 4.57, "magnetic_order_without_4f_moments": "none"}, "measured": ["Measured at an unlisted temperature: a = 7.121 Å and c = 6.293 Å (Fuess and Kallel, Journal of Solid State Chemistry 5, 11, 1972; COD 1526061). The relaxed volume is 4.1% smaller. In the measured cell, the relaxed fractional coordinates put every atom within 0.03 Å of its measured place."], "notes_on_the_results": {"notes": ["Relaxed HoVO₄: space group I4_1/amd, 12 atoms in the primitive cell, 12.75 Å³ per atom, 6.08 g/cm³", "Neighbours: Ho has 8 O (4 at 2.27 and 4 at 2.39 Å) [distorted HoO₈ triangular dodecahedron]. V has 4 O at 1.69 Å [VO₄ tetrahedron, angles 100 to 114°]. O has 1 V at 1.69 Å and 2 Ho at 2.27 and 2.39 Å. The shortest Ho–V distance is 3.09 Å, Ho–Ho 3.84 Å and V–V 3.84 Å.", "Formation energy: −3.227 eV per atom, from hcp Ho (space group P6_3/mmc, with weak ferromagnetic 5d moments in HSEsol), bcc V (space group Im-3m, ferromagnetic in the lowest state that our search found in HSEsol, unlike the real metal) and O₂ molecules.", "Magnetism: no moments. Ho's 4f moment is left out, since its 4f electrons are held in the core.", "r²SCAN had relaxed the crystal to 13.09 Å³ per atom.", "Band gap (HSEsol): 4.57 eV, direct, at Γ. On this structure r²SCAN's gap is 3.47 eV, and direct."]}, "run_times": {"this_calculation": ["Our DFT code, r²SCAN single point, 4 runs (12 atoms): from 4 s (3×3×3 k-mesh) to 13 s (256 k-points) on 4 vCPUs, summing to 36 s.", "Our DFT code, r²SCAN relaxation (12 atoms, 4×4×4 k-mesh, 6 steps): 9 s on 4 vCPUs (AMD EPYC).", "Our DFT code, HSEsol relaxation (12 atoms, 3×3×3 k-mesh, 5 steps): 2.1 min on 16 vCPUs (Intel Xeon).", "Our DFT code, r²SCAN single point with band energies, 3 runs (12 atoms, 4×4×4 k-mesh): from 5 s (bands at 9 k-points) to 23 s (bands at 60 k-points) on 4 vCPUs, summing to 33 s.", "Our DFT code, HSEsol single point with band energies (12 atoms, 32 k-points, bands at 1 k-point): 38 s on 16 vCPUs (AMD EPYC).", "Together these used 50 vCPU-minutes."]}}